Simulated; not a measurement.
{"formula": "MgNi2Sb", "space_group": "Fm-3m", "property": "Bader charges", "method": {"name": "r²SCAN, with Bader's analysis of the density", "program": "our DFT code", "known_error": "In our tests on over 100 crystals, our DFT code's and VASP's mean charges of an element differed by 0.01 e in the median, and by about 0.3 e at most, in perchlorates, where our DFT code's match a calculation with all the electrons."}, "notes": ["A Bader charge is not an oxidation state: in a salt it's usually smaller, and in an alloy it also counts how the atoms share the space.", "Our own script averages the atoms' charges, and gives any maximum of the density on a bond between two like atoms of a non-metal or metalloid to those atoms.", "Electrons between the atoms, as in an electride, count as an atom's unless the density has a maximum there.", "The values leave out spin–orbit coupling."], "caution": "The crystal's structure or ground state is in some doubt; see the notes after the results.", "values": {"mean_charges_e": {"Mg": 1.61, "Ni": -0.59, "Sb": -0.43}, "mean_basin_volumes_Å3": {"Mg": 5.2, "Ni": 15.1, "Sb": 21.7}}, "structure": {"cell": {"a": 6.111}, "sites": [["Mg", "4a", 0, 0, 0], ["Ni", "8c", 0.25, 0.25, 0.25], ["Sb", "4b", 0.5, 0.5, 0.5]], "relaxed_in": "r²SCAN", "starting_structure": "a measured one from the Crystallography Open Database"}, "ground_state": {"method": "r²SCAN", "program": "our DFT code", "energy_above_hull_meV_per_atom": 127, "magnetic_order": "none"}, "notes_on_the_results": {"notes": ["The remaining notes are on the crystal's structure and ground state.", "Learned potentials relaxed some other structures of this formula and put them higher, and DFT didn't calculate them, so one may still be lower."]}, "run_times": {"this_property": ["Our DFT code, r²SCAN single point with Bader charges (4 atoms, 15×15×15 k-mesh): 8 s on 4 vCPUs (AMD EPYC)."]}}